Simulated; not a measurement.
{"formula": "CaAl4O7", "space_group": "C2/c", "property": "core-level shift in X-ray photoemission", "of": {"line": "O 1s", "reference": "IrO₂, in space group 136"}, "method": {"name": "r²SCAN without spin–orbit coupling, with a core electron taken out of one atom in a supercell of 48 atoms, and the valence electrons relaxed (ΔSCF). Our own script subtracts the reference crystal's result", "program": "VASP 6.6.1, with our DFT code and pydefect 0.10.1 for a charged supercell's images", "known_error": "In our tests on 16 lines of oxides with a gap, 11 shifts were 0.4 to 1.5 eV above the measured ones, by 1.1 on average, and the others, which were Ti's and those of the narrow-gap Bi₂O₂Se, were up to 0.8 below them."}, "notes": ["The hole leaves the supercell charged. The screening part includes a correction of +0.91 eV for its periodic images, with the electrons' permittivity of 2.6 to 2.8 that our DFT code gives in r²SCAN.", "Counted from the valence band's top, as the known error's measurements of such crystals are too, a shift tells as much of that top as of the atom's charge. Counted from the Fermi level, as most spectra are, the line would lie higher by up to that top's real distance from the conduction band. The top is r²SCAN's, whose error differs between kinds of state, so a small shift between two crystals with unlike tops may be the functional's.", "The sites of O are numbered as the structure lists them, and a value without a site is the mean over its atoms.", "A positive shift is a higher binding energy than the reference's. The initial-state part is from the level's depth in the ground state, and the screening part is positive where the hole is screened less well than in the reference. Satellites, vibrations and surfaces are left out.", "The level's depth is from the crystal's own cell, and the screening part from two runs of the supercell with the same settings, with the hole and without. There the hole's atom is a species of its own, and the others may have softer PAW files.", "The reference was calculated at its measured structure.", "The remaining notes are on the crystal's structure and ground state.", "The gap in r²SCAN is typically 20 to 30% too narrow, by our tests."], "structure": {"cell": {"a": 12.856, "b": 8.875, "c": 5.449, "beta": 106.51}, "sites": [["Ca", "4e", 0, 0.1937, 0.25], ["Al", "8f", 0.1204, 0.4405, 0.7443], ["Al", "8f", 0.1632, 0.0861, 0.8038], ["O", "4e", 0, 0.468, 0.25], ["O", "8f", 0.1153, 0.0533, 0.0689], ["O", "8f", 0.1185, 0.2549, 0.6488], ["O", "8f", 0.1929, 0.4435, 0.0809]], "relaxed_in": "r²SCAN", "starting_structure": "a measured one from the Crystallography Open Database"}, "values": {"binding_energy_from_the_valence_band_top_eV": 529.05, "binding_energy_shift_eV": -0.95, "initial_state_part_eV": -3.8, "screening_part_eV": 2.85, "binding_energy_from_the_valence_band_top_by_site_eV": {"O1": 528.82, "O2": 528.74, "O3": 528.75, "O4": 529.77}, "binding_energy_shift_by_site_eV": {"O1": -1.18, "O2": -1.26, "O3": -1.25, "O4": -0.23}, "initial_state_part_by_site_eV": {"O1": -3.93, "O2": -4.03, "O3": -4.09, "O4": -3.21}, "screening_part_by_site_eV": {"O1": 2.75, "O2": 2.77, "O3": 2.84, "O4": 2.99}, "counted_from": "the valence band's top", "reference_counted_from": "the Fermi level"}, "ground_state": {"method": "r²SCAN", "program": "our DFT code", "energy_above_hull_meV_per_atom": 2, "magnetic_order": "none"}, "run_times": {"this_property": ["Our DFT code, r²SCAN DFPT permittivity and Born charges with their ground state (24 atoms, 36 k-points): 2.4 min on 16 vCPUs (AMD EPYC).", "pydefect, image-charge correction: 2 s on 4 vCPUs (Intel Xeon).", "Its runs, timed or not, include those on its reference."]}}